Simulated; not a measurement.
{"title": "NH₃(g) + CH₃* → NH₂* + CH₄(g), at a surface Ga atom on GaN(10-10), with one Sc atom in the nearest like top site that isn't bonded to the site", "sort": "exchange with a surface group", "process": "epitaxy on GaN from the vapour, or its doping, pretreatment or contamination", "equation": "NH₃(g) + CH₃* → NH₂* + CH₄(g)", "surface": "GaN(10-10), with one Sc atom in the nearest like top site that isn't bonded to the site: the unreconstructed m-plane. It is clean but for the reacting site. The site is two bonded surface atoms (Ga and N), of which the first bears CH₃ and the second H. The step takes place at the first of those two atoms. In the equation, * marks a group on the surface.", "molecules": ["ammonia"], "series": [{"series": "exchange with a surface group, as a guest atom changes (reaction: NH₃(g) + CH₃* → NH₂* + CH₄(g); crystal: GaN; face: (10-10); cover of the other sites: none; other atom's group: H; at a surface Ga atom)", "what_changes": "a guest atom", "here": "with one Sc atom in the nearest like top site that isn't bonded to the site"}], "method": {"slab": "The slab has 6 atomic layers, and was built at the bulk's r²SCAN+rVV10 lattice constants. Its lowest two layers are held, as is the underside's ending of H. The top's reconstruction and cover were chosen, and weren't tested against others. For this record DFT relaxed all but the 48 held atoms of the slab's 117 (Ga₄₇ScCH₂₀N₄₈), in a periodic cell of 12.71 by 10.35 Å at 90° (1.32 nm²) that is 25 Å high.", "dft": "Plane-wave PAW DFT in our DFT code, with a cutoff of 510 eV (around which the plane waves fade out), a 2×2 mesh of k-points shifted from Γ by 0.5 and 0.5 of a step, Gaussian smearing of 0.02 eV and a dipole correction. Each gas is one molecule in a box, at the same cutoff. Structures were converged on r²SCAN+rVV10's own forces, to 0.03 eV/Å unless a doubt says otherwise, by our optimiser, in which a learned potential only chooses the next point. Each energy is then a single point with a search for lower electronic states, magnetic ones included. The values in HSE06-D3(BJ), rev-vdW-DF2, RPBE and ωB97M-V are such single points on r²SCAN+rVV10's structures, and not those methods' own minima or saddles. RPBE has no dispersion term, so can put a state that dispersion binds, as it does a large adsorbed molecule, far too high.", "search": "Paths were searched with the potential PET-MAD (PET-MAD-S 1.6, learned from r²SCAN without spin), with D3(BJ) added. From 1 choice of reacting atoms it relaxed 102 poses with the bonds half made, tried to climb from 8 of them to saddles, and drove the bonds from 10 other starts, and found 16 paths, repeats included. 2 of the lowest paths were then tried in DFT. The record gives one that runs downhill from the gas if there is one, and otherwise the lowest, preferring those without side reactions. Each saddle has a negative curvature in DFT, and was followed down on both sides. A lower path, or another reaction altogether, may exist. Any barrier between the gas and the path's start wasn't searched for in DFT.", "zero_point_terms": "They are harmonic, from the vibrations of 13 atoms at and around the reacting bonds, with all the others held. Each is for r²SCAN+rVV10's own states, and needn't suit a method whose value is between others.", "warnings": "The optimiser's points go through the program's interface for dynamics, which can warn of a trajectory's energy whenever the search jumps to an unrelated structure. A real change of electronic state at a given structure shows against its single point, and is then listed as a doubt."}, "known_errors": ["This sort of step hasn't been checked against measurements. Where 17 of our saddles' energies from the gas were set against experiments, mostly for small molecules on silicon and metals, r²SCAN+rVV10 was off by 0.38 eV on average (70% of their mean size), and too low in 16. On the same structures the error was 0.30 eV (55%) in rev-vdW-DF2, 0.28 eV (51%) in RPBE.", "In 94 random steps of this kind, a second search with two to four times the tries found a path more than 0.1 eV lower, or one with no barrier, in 6, where barriers averaged 1.0 eV. Six slower ones hadn't ended, and neither search can find a mechanism that wasn't among its routes.", "On our structures, mostly of non-metals, VASP's single points repeated 133 of r²SCAN+rVV10's barriers to 0.008 eV on average (1% of their mean size), and 159 reaction energies to 0.012 eV (1%). A finer k-mesh moved such values by under 0.01 eV on average (under 1%), and by 0.17 eV at most.", "Energies are electronic ones, extrapolated to no smearing, with no zero-point, thermal or entropy terms and no spin–orbit coupling. They hold for this slab and coverage, and the slab's size wasn't varied for this case."], "doubts": ["Some of these results are doubtful; see the notes after them."], "reacting_bonds": {"site_and_mechanism": "the molecule's H atom bonds to the surface group's C atom, and the rest of the molecule stays on the surface", "bonds_to_form": ["H119–C114"], "bonds_to_break": ["N118–H119", "Ga2–C114"], "pairs_that_the_search_drew_together": ["N118–Ga2"]}, "outcome": "Two saddles were found on the path.", "values": [{"quantity": "barrier", "definition": "The energy of saddle 1 less that of the path's start. It's the path's largest rise from a minimum to a later saddle.", "eV": {"r²SCAN+rVV10": 1.61, "HSE06-D3(BJ)": 1.64, "rev-vdW-DF2": 1.54, "RPBE": 1.55, "ωB97M-V": 1.63}, "agreement": "The slab's 4 methods with dispersion span 0.10 eV, or 6% of r²SCAN+rVV10's value.", "zero_point_term_to_add_eV": {"r²SCAN+rVV10": -0.03}}, {"quantity": "saddle's energy from the gas", "definition": "The energy of saddle 1 less that of the reactants apart. It's negative where the saddle lies below the gas's level.", "eV": {"r²SCAN+rVV10": 0.0, "HSE06-D3(BJ)": 0.04, "rev-vdW-DF2": 0.09, "RPBE": 0.61, "ωB97M-V": 0.05}, "agreement": "The slab's 4 methods with dispersion span 0.09 eV.", "zero_point_term_to_add_eV": {"r²SCAN+rVV10": 0.1}}, {"quantity": "reverse barrier", "definition": "The energy of saddle 1 less that of the path's end. It's the largest such rise on the way back from the path's end.", "eV": {"r²SCAN+rVV10": 1.54, "HSE06-D3(BJ)": 1.52, "rev-vdW-DF2": 1.49, "RPBE": 1.6, "ωB97M-V": 1.61}, "agreement": "The slab's 4 methods with dispersion span 0.12 eV, or 8% of r²SCAN+rVV10's value.", "zero_point_term_to_add_eV": {"r²SCAN+rVV10": 0.01}}, {"quantity": "adsorption energy", "definition": "The energy of the path's start less that of the reactants apart. It's negative where the gas binds, before it reacts. Only places near the reacting sites were searched.", "eV": {"r²SCAN+rVV10": -1.61, "HSE06-D3(BJ)": -1.6, "rev-vdW-DF2": -1.46, "RPBE": -0.95, "ωB97M-V": -1.57}, "agreement": "The slab's 4 methods with dispersion agree on the sign, and span 0.15 eV, or 9% of r²SCAN+rVV10's value. RPBE, without dispersion, has the same sign as r²SCAN+rVV10.", "zero_point_term_to_add_eV": {"r²SCAN+rVV10": 0.12}}, {"quantity": "reaction energy", "definition": "The energy of the products apart less that of the reactants apart. It's negative where the step releases energy. The surface after was relaxed from this path's end, and may not be in its lowest form.", "eV": {"r²SCAN+rVV10": -1.15, "HSE06-D3(BJ)": -1.09, "rev-vdW-DF2": -1.1, "RPBE": -1.05, "ωB97M-V": -1.16}, "agreement": "The slab's 4 methods with dispersion agree on the sign, and span 0.07 eV, or 6% of r²SCAN+rVV10's value. RPBE, without dispersion, has the same sign as r²SCAN+rVV10.", "zero_point_term_to_add_eV": {"r²SCAN+rVV10": 0.04}}, {"quantity": "reaction energy before anything leaves", "definition": "The energy of the path's end less that of the reactants apart.", "eV": {"r²SCAN+rVV10": -1.53, "HSE06-D3(BJ)": -1.48, "rev-vdW-DF2": -1.4, "RPBE": -1.0, "ωB97M-V": -1.55}, "agreement": "The slab's 4 methods with dispersion agree on the sign, and span 0.15 eV, or 10% of r²SCAN+rVV10's value. RPBE, without dispersion, has the same sign as r²SCAN+rVV10.", "zero_point_term_to_add_eV": {"r²SCAN+rVV10": 0.09}}, {"quantity": "desorption energy of what leaves", "definition": "The energy of the products apart less that of the path's end. It includes the surface's relaxation afterwards, and no barrier to it was searched for.", "eV": {"r²SCAN+rVV10": 0.38, "HSE06-D3(BJ)": 0.39, "rev-vdW-DF2": 0.3, "RPBE": -0.05, "ωB97M-V": 0.4}, "agreement": "The slab's 4 methods with dispersion agree on the sign, and span 0.10 eV, or 26% of r²SCAN+rVV10's value. RPBE, without dispersion, has the opposite sign to r²SCAN+rVV10.", "zero_point_term_to_add_eV": {"r²SCAN+rVV10": -0.05}}], "rate_constants": {"about": "log₁₀ of rates in s⁻¹ over one saddle at one site, by harmonic transition-state theory. Each takes its method's energies, and r²SCAN+rVV10's quantum vibrations of the atoms that the zero-point terms cover, with those under 50 cm⁻¹ raised to that. The spread is that of the methods with dispersion. It isn't the whole error, since tunnelling, other paths, anharmonic motion and the other atoms' entropy are left out. None is given where a barrier is too low for the theory, or from a molecule that the method binds by under 3kT. They haven't been checked against measurements, and aren't rates of growth or etching.", "tables": [{"of": "From the gas over saddle 1. It's for a free site and an ideal gas at 1 Torr, and holds while adsorbed molecules mostly desorb again. None is given where they would mostly fill the site.", "rates": [{"celsius": 700, "log10_per_second": {"r²SCAN+rVV10": 0.9, "HSE06-D3(BJ)": 0.7, "rev-vdW-DF2": 0.4, "RPBE": -2.3, "ωB97M-V": 0.6}, "spread_in_decades": 0.5}, {"celsius": 900, "log10_per_second": {"r²SCAN+rVV10": 1.0, "HSE06-D3(BJ)": 0.8, "rev-vdW-DF2": 0.7, "RPBE": -1.6, "ωB97M-V": 0.8}, "spread_in_decades": 0.3}, {"celsius": 1100, "log10_per_second": {"r²SCAN+rVV10": 1.1, "HSE06-D3(BJ)": 1.0, "rev-vdW-DF2": 0.8, "RPBE": -1.1, "ωB97M-V": 0.9}, "spread_in_decades": 0.3}]}, {"of": "From the path's start over saddle 1. The molecule can desorb instead, so this doesn't rank gases by how readily they react.", "rates": [{"celsius": 700, "log10_per_second": {"r²SCAN+rVV10": 4.3, "HSE06-D3(BJ)": 4.2, "rev-vdW-DF2": 4.7, "RPBE": 4.6, "ωB97M-V": 4.3}, "spread_in_decades": 0.5}, {"celsius": 900, "log10_per_second": {"r²SCAN+rVV10": 5.8, "HSE06-D3(BJ)": 5.6, "rev-vdW-DF2": 6.0, "RPBE": 6.0, "ωB97M-V": 5.7}, "spread_in_decades": 0.4}, {"celsius": 1100, "log10_per_second": {"r²SCAN+rVV10": 6.8, "HSE06-D3(BJ)": 6.6, "rev-vdW-DF2": 7.0, "RPBE": 7.0, "ωB97M-V": 6.7}, "spread_in_decades": 0.4}]}, {"of": "Backwards from the path's end over saddle 1. The molecule can desorb instead, so this doesn't rank gases by how readily they react.", "rates": [{"celsius": 700, "log10_per_second": {"r²SCAN+rVV10": 3.4, "HSE06-D3(BJ)": 3.5, "rev-vdW-DF2": null, "RPBE": null, "ωB97M-V": 3.1}}, {"celsius": 900, "log10_per_second": {"r²SCAN+rVV10": 4.8, "HSE06-D3(BJ)": 4.8, "rev-vdW-DF2": null, "RPBE": null, "ωB97M-V": 4.5}}]}]}, "notes": ["Where two minima follow each other on the path, the saddle between them wasn't located. They can differ in conformation or in bonding."], "states": {"about": "All of these are r²SCAN+rVV10's, unless a key names another method. An atom's number is its place in the cell, and a bonded neighbour is any atom within about 1.3 times the sum of the covalent radii, which at a saddle can be a mere contact. Energies count from the surface before the step, with any arriving gas far away. An imaginary wavenumber is from DFT's curvature along a direction that the optimiser's model gave, so its size is a lower limit. Stiff vibrations are the harmonic ones above 1300 cm⁻¹, of the atoms around the reacting bonds alone. A slab's gap and edges are those of the whole thin slab at its k-points, surface states and underside included, so they aren't the material's own. Those points omit Γ, so they can overstate even the slab's gap, and serve only to compare states. Where a molecule has no bound empty level, its LUMO is a state of its box. The dipole is the whole cell's, and is positive where its positive end is on top.", "in_order": [{"state": "the surface before the step", "is": "a minimum", "lengths_Å": {"Ga2–C114": 1.98}, "stiff_vibrations_per_cm": [1444, 1467, 2949, 3064, 3111, 3450], "bonded_neighbours_Å": {"Ga2": "N22 1.95, N23 1.95, N6 1.98, C114 1.98", "C114": "H115 1.09, H116 1.09, H117 1.10, Ga2 1.98"}, "bader_charges_e": {"Ga2": 1.57, "C114": -0.44}, "gap_eV": {"r²SCAN+rVV10": 2.72, "HSE06-D3(BJ)": 3.52}, "band_edges_from_the_vacuum_eV": {"r²SCAN+rVV10": {"highest_filled": -5.41, "lowest_empty": -2.69}, "HSE06-D3(BJ)": {"highest_filled": -5.83, "lowest_empty": -2.31}}, "dipole_e_Å": 0.55}, {"state": "the arriving gas", "is": "a molecule of NH₃", "lengths_Å": {"N118–H119": 1.01}, "stiff_vibrations_per_cm": [1670, 1671, 3473, 3592, 3595], "bonded_neighbours_Å": {"N118": "H119 1.01, H120 1.01, H121 1.01", "H119": "N118 1.01"}, "bader_charges_e": {"N118": -1.05, "H119": 0.35}, "homo_lumo_gap_eV": {"r²SCAN+rVV10": 6.23, "HSE06-D3(BJ)": 6.76}}, {"state": "the path's start", "is": "a minimum", "energy_eV": -1.61, "lengths_Å": {"H119–C114": 4.24, "N118–H119": 1.01, "Ga2–C114": 1.99, "N118–Ga2": 3.69}, "bonded_neighbours_Å": {"Ga2": "N23 1.94, N22 1.95, N6 1.98, C114 1.99", "C114": "H116 1.09, H117 1.09, H115 1.10, Ga2 1.99", "N118": "H119 1.01, H121 1.02, H120 1.05, Ga3 2.05", "H119": "N118 1.01"}, "bader_charges_e": {"Ga2": 1.57, "C114": -0.42, "N118": -1.19, "H119": 0.4, "sum over the atoms from the gas": 0.1}, "gap_eV": {"r²SCAN+rVV10": 2.61, "HSE06-D3(BJ)": 3.41}, "dipole_e_Å": 0.97, "other_bonds_since_the_reactants": "Ga3–N118 formed"}, {"state": "saddle 1", "is": "a saddle", "energy_eV": 0.0, "lengths_Å": {"H119–C114": 2.48, "N118–H119": 1.01, "Ga2–C114": 2.4, "N118–Ga2": 2.14}, "angles_deg": {"N118–H119–C114": 95, "Ga2–C114–H119": 68}, "imaginary_wavenumber_per_cm": 84, "bonded_neighbours_Å": {"Ga2": "N22 1.94, N6 1.98, N23 2.07, N118 2.14, C114 2.40", "C114": "H117 1.09, H116 1.10, H115 1.11, Sc1 2.37, Ga2 2.40", "N118": "H119 1.01, H120 1.02, H121 1.04, Ga2 2.14", "H119": "N118 1.01"}, "bader_charges_e": {"Ga2": 1.69, "C114": -0.5, "N118": -1.17, "H119": 0.39}, "gap_eV": {"r²SCAN+rVV10": 2.61, "HSE06-D3(BJ)": 3.4}, "dipole_e_Å": 0.8, "other_bonds_since_the_reactants": "Sc1–C114 and Sc1–H115 formed"}, {"state": "intermediate 1", "is": "a minimum", "energy_eV": -0.49, "lengths_Å": {"H119–C114": 2.05, "N118–H119": 1.04, "Ga2–C114": 3.99, "N118–Ga2": 2.01}, "other_bonds_since_the_reactants": "Sc1–C114 formed"}, {"state": "intermediate 2", "is": "a minimum", "energy_eV": -0.49, "lengths_Å": {"H119–C114": 2.07, "N118–H119": 1.03, "Ga2–C114": 4.01, "N118–Ga2": 2.01}, "other_bonds_since_the_reactants": "Sc1–C114 formed"}, {"state": "saddle 2", "is": "a saddle", "energy_eV": -0.34, "lengths_Å": {"H119–C114": 1.54, "N118–H119": 1.24, "Ga2–C114": 3.93, "N118–Ga2": 1.95}, "angles_deg": {"N118–H119–C114": 174, "Ga2–C114–H119": 25}, "imaginary_wavenumber_per_cm": 975, "bonded_neighbours_Å": {"Ga2": "N22 1.90, N23 1.92, N6 1.94, N118 1.95", "C114": "H116 1.09, H115 1.10, H117 1.11, Sc1 2.30", "N118": "H120 1.01, H121 1.03, H119 1.24, Ga2 1.95", "H119": "N118 1.24"}, "bader_charges_e": {"Ga2": 1.69, "C114": -0.51, "N118": -1.26, "H119": 0.42}, "gap_eV": {"r²SCAN+rVV10": 2.64, "HSE06-D3(BJ)": 3.45}, "dipole_e_Å": 0.59, "other_bonds_since_the_reactants": "Sc1–C114 formed"}, {"state": "the path's end", "is": "a minimum", "energy_eV": -1.53, "lengths_Å": {"H119–C114": 1.1, "N118–H119": 2.75, "Ga2–C114": 5.25, "N118–Ga2": 1.94}, "bonded_neighbours_Å": {"Ga2": "N22 1.91, N23 1.94, N118 1.94, N6 1.96", "C114": "H116 1.09, H115 1.09, H119 1.10, H117 1.10, Sc1 2.82", "N118": "H120 1.01, H121 1.02, Ga2 1.94, Sc1 2.45", "H119": "C114 1.10"}, "bader_charges_e": {"Ga2": 1.68, "C114": -0.08, "N118": -1.33, "H119": -0.01}, "gap_eV": {"r²SCAN+rVV10": 2.69, "HSE06-D3(BJ)": 3.48}, "dipole_e_Å": 0.82, "other_bonds_since_the_reactants": "Sc1–N118 formed"}, {"state": "the surface after the step", "is": "a minimum", "lengths_Å": {"N118–Ga2": 1.95}, "stiff_vibrations_per_cm": [1565, 3440, 3456, 3548], "bonded_neighbours_Å": {"Ga2": "N22 1.92, N23 1.94, N118 1.95, N6 1.95", "N118": "H120 1.01, H121 1.02, Ga2 1.95, Sc1 2.42"}, "bader_charges_e": {"Ga2": 1.68, "N118": -1.34}, "gap_eV": {"r²SCAN+rVV10": 2.68, "HSE06-D3(BJ)": 3.47}, "band_edges_from_the_vacuum_eV": {"r²SCAN+rVV10": {"highest_filled": -5.22, "lowest_empty": -2.54}, "HSE06-D3(BJ)": {"highest_filled": -5.62, "lowest_empty": -2.15}}, "dipole_e_Å": 0.67, "other_bonds_since_the_reactants": "Sc1–N118 formed"}, {"state": "the leaving gas", "is": "a molecule of CH₄", "lengths_Å": {"H119–C114": 1.09}, "bonded_neighbours_Å": {"C114": "H116 1.09, H119 1.09, H117 1.09, H115 1.09", "H119": "C114 1.09"}, "bader_charges_e": {"C114": 0.02, "H119": -0.01}, "homo_lumo_gap_eV": {"r²SCAN+rVV10": 9.74, "HSE06-D3(BJ)": 10.18}}]}, "structures": {"about": "Positions in Å of the reacting groups and the atoms that hold them, with the vacuum along +z. The slab is periodic in its plane, so two bonded atoms may be printed a cell apart. The minima and saddles are r²SCAN+rVV10's.", "the path's start": "Sc1 1.63 2.46 14.12; Ga2 4.77 2.54 13.96; Ga3 7.93 2.67 13.84; N6 4.77 4.52 13.84; N22 3.22 1.93 12.95; N23 6.35 1.94 13.01; C114 4.52 2.08 15.89; H115 3.48 2.22 16.23; H116 4.75 1.03 16.05; H117 5.11 2.72 16.55; N118 7.94 1.62 15.61; H119 8.74 1.80 16.20; H120 7.96 0.63 15.27; H121 7.10 1.76 16.16", "saddle 1": "Sc1 1.71 2.54 14.17; Ga2 4.67 2.53 14.14; Ga3 7.91 2.73 13.58; N6 4.78 4.49 13.92; N22 3.26 1.91 12.95; N23 6.30 1.95 13.01; C114 3.18 2.63 16.02; H115 2.25 3.19 16.26; H116 3.11 1.66 16.51; H117 3.92 3.22 16.58; N118 5.61 1.36 15.67; H119 5.35 1.57 16.62; H120 6.61 1.22 15.62; H121 5.20 0.44 15.38", "saddle 2": "Sc1 1.62 2.53 14.20; Ga2 4.78 2.55 13.87; Ga3 7.94 2.73 13.62; N6 4.77 4.50 13.87; N22 3.22 1.93 12.97; N23 6.36 1.92 12.99; C114 1.85 2.00 16.43; H115 1.20 1.15 16.17; H116 2.17 1.80 17.46; H117 1.22 2.91 16.52; N118 4.52 1.86 15.67; H119 3.32 1.97 15.96; H120 5.11 2.23 16.42; H121 4.70 0.85 15.60", "the path's end": "Sc1 1.73 2.48 14.22; Ga2 4.69 2.55 13.89; Ga3 7.93 2.73 13.64; N6 4.77 4.51 13.86; N22 3.20 1.92 12.87; N23 6.32 1.93 13.05; C114 0.20 1.85 16.51; H115 -0.41 1.13 15.97; H116 -0.10 1.87 17.55; H117 0.06 2.87 16.12; N118 3.76 2.12 15.54; H119 1.25 1.53 16.49; H120 4.01 2.63 16.38; H121 3.91 1.13 15.74"}, "notes_on_the_results": {"doubts": ["In the path's start, from which the barrier counts, the gas is bonded to Ga3 and not to the reacting site. It binds there by 1.61 eV in r²SCAN+rVV10, so much of that value may be its release, and not the reaction's own barrier."]}, "run_times": ["relaxations with the learned potential PET-MAD and D3(BJ) (117 atoms): 64 s on 8 vCPUs (AMD EPYC).", "search for the step's paths with the learned potential PET-MAD and D3(BJ) (121 atoms): 2,196 s on 16 vCPUs (AMD EPYC).", "r²SCAN+rVV10 relaxation in our DFT code, with the learned potential PET-MAD choosing the steps, 4 runs (116 to 121 atoms): 125 to 193 s each on 16 vCPUs (AMD EPYC, Intel Xeon).", "r²SCAN+rVV10 single point in our DFT code, with a search for lower electronic states, 10 runs (116 to 121 atoms): 152 to 545 s each on 16 vCPUs (AMD EPYC, Intel Xeon).", "r²SCAN+rVV10 relaxation of a molecule in our DFT code, with the learned potential PET-MAD choosing the steps, 2 runs (4 to 5 atoms): 12 to 61 s each on 8 vCPUs (AMD EPYC, Intel Xeon).", "r²SCAN+rVV10 single point of a molecule in our DFT code, with a search for lower electronic states, 2 runs (4 to 5 atoms): 13 to 52 s each on 8 vCPUs (AMD EPYC, Intel Xeon).", "r²SCAN+rVV10 search for saddles and their ends in our DFT code, with the learned potential PET-MAD choosing the steps (121 atoms): 2,973 s on 16 vCPUs (Intel Xeon).", "rev-vdW-DF2 single point of a molecule in our DFT code, with a search for lower electronic states, 2 runs (4 to 5 atoms): 10 to 40 s each on 8 vCPUs (AMD EPYC, Intel Xeon).", "RPBE single point of a molecule in our DFT code, with a search for lower electronic states, 2 runs (4 to 5 atoms): 6 s each on 8 vCPUs (AMD EPYC, AMD EPYC 9755).", "HSE06-D3(BJ) single point of a molecule in our DFT code, with a search for lower electronic states, 2 runs (4 to 5 atoms): 11 to 13 s each on 8 vCPUs (AMD EPYC, AMD EPYC 9755).", "ωB97M-V single point of a molecule in our DFT code, with a search for lower electronic states, 2 runs (4 to 5 atoms): 32 to 105 s each on 8 vCPUs (AMD EPYC, Intel Xeon).", "rev-vdW-DF2 single point in our DFT code, with a search for lower electronic states (117 atoms): 219 s on 16 vCPUs (Intel Xeon).", "RPBE single point in our DFT code, with a search for lower electronic states (117 atoms): 218 s on 16 vCPUs (Intel Xeon).", "HSE06-D3(BJ) single point in our DFT code, with a search for lower electronic states (117 atoms): 26 s on one H100.", "ωB97M-V single point in our DFT code, with a search for lower electronic states (117 atoms): 61 s on one H100.", "rev-vdW-DF2 single points on 5 structures in our DFT code, with a search for lower electronic states (121 atoms): 441 s on 16 vCPUs (AMD EPYC).", "RPBE single points on 5 structures in our DFT code, with a search for lower electronic states (121 atoms): 493 s on 16 vCPUs (AMD EPYC).", "HSE06-D3(BJ) single points on 5 structures in our DFT code, with a search for lower electronic states (121 atoms): 114 s on one H100.", "ωB97M-V single points on 5 structures in our DFT code, with a search for lower electronic states (121 atoms): 326 s on one H100.", "r²SCAN+rVV10 force constants by finite differences in our DFT code, 6 runs (116 to 121 atoms): 889 to 2,739 s each on 16 vCPUs (AMD EPYC, Intel Xeon).", "r²SCAN+rVV10 force constants by finite differences in our DFT code, 2 runs (4 to 5 atoms): 40 to 153 s each on 8 vCPUs (AMD EPYC, AMD EPYC 9755)."]}